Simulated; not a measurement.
{"formula": "EuH2", "space_group": "P6_3/mmc", "property": "Bader charges", "method": {"name": "r²SCAN, with Bader's analysis of the density", "program": "our DFT code", "known_error": "In our tests on over 100 crystals, our DFT code's and VASP's mean charges of an element differed by 0.01 e in the median, and by about 0.3 e at most, in perchlorates, where our DFT code's match a calculation with all the electrons."}, "notes": ["A Bader charge is not an oxidation state: in a salt it's usually smaller, and in an alloy it also counts how the atoms share the space.", "Our own script averages the atoms' charges, and gives any maximum of the density on a bond between two like atoms of a non-metal or metalloid to those atoms.", "Electrons between the atoms, as in an electride, count as an atom's unless the density has a maximum there.", "The remaining notes are on the crystal's structure and ground state.", "r²SCAN can make the volume of a compound of divalent Eu 5% too small.", "r²SCAN can choose the wrong magnetic order in a metal."], "caution": "The crystal's structure or ground state is in some doubt; see the notes after the results.", "structure": {"cell": {"a": 3.989, "c": 5.469}, "sites": [["Eu", "2c", "1/3", "2/3", 0.25], ["H", "2a", 0, 0, 0], ["H", "2d", "1/3", "2/3", 0.75]], "relaxed_in": "r²SCAN", "starting_structure": "a calculated one from the Open Quantum Materials Database"}, "values": {"mean_charges_e": {"Eu": 1.38, "H": -0.69}, "mean_basin_volumes_Å3": {"Eu": 19.2, "H": 9.2}}, "ground_state": {"method": "r²SCAN", "program": "our DFT code", "energy_above_hull_meV_per_atom": 35, "magnetic_order": "ferromagnetic"}, "notes_on_the_results": {"notes": ["The remaining notes are on the crystal's structure and ground state.", "The crystal lies 35 meV per atom above another structure of this formula, a measured one (COD 1521434) in space group Pnma.", "r²SCAN puts europium's filled 4f states too high, which often closes a gap, and then makes its magnetic order unreliable. In that functional the crystal's electrons nearly fill whole bands, so the real one may well be a semiconductor."]}, "run_times": {"this_property": ["Our DFT code, r²SCAN single point with Bader charges (6 atoms, 1,323 k-points, spin-polarised): 30 s on 4 vCPUs (AMD EPYC)."]}}